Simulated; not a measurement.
{"formula": "HoSe", "space_group": "Fm-3m", "property": "optical response and colour of a metal", "method": {"name": "r²SCAN", "program": "our DFT code", "known_error": "In our tests on 21 metals, its reflectance near 633 nm missed the measured one by 4 percentage points in the median, but by 19 to 28 in copper, TiN and AuAl₂, and in an earlier test by 38 in VN."}, "notes": ["The spectrum is that of independent particles, without local fields or spin–orbit coupling. The free electrons' damping isn't calculated, but taken as 0.1 eV. The transitions between bands are smeared by 0.1 eV, and their lifetimes, which would smooth peaks and dips, are left out.", "A reflectance is a flat surface's at normal incidence, and the colour is that of its mirror reflection in daylight. They and ε are means over polarisations. The film is free-standing and has that mean ε, and the sunlight is AM1.5G. The sphere is far smaller than the wavelength, and a value for a range is a mean over photon energy.", "The 4f electrons of Ho are held in the core, so every transition from or to them is missing.", "The lowest plasmon is taken as the first energy at which ε₁ rises through zero with an ε₂ under 2, or under 5 if that zero is sharp. The strongest peak of energy loss can lie far higher.", "The remaining notes are on the crystal's structure and ground state.", "A real form can lie above another if it is made at high pressure or temperature. DFT can also misrank two forms, as r²SCAN puts rutile above anatase, and hcp Co above bcc.", "Ho is calculated as trivalent, with its 4f electrons held in the core, so their moment and levels are left out. Its PAW file is pslibrary's, regenerated with an added f projector that was set by agreement with VASP."], "caution": "The crystal's structure or ground state is in some doubt; see the notes after the results.", "structure": {"cell": {"a": 5.701}, "sites": [["Ho", "4a", 0, 0, 0], ["Se", "4b", 0.5, 0.5, 0.5]], "relaxed_in": "r²SCAN", "starting_structure": "a measured one from the Crystallography Open Database"}, "values": {"unscreened_plasma_energy_of_free_electrons_eV": 6.72, "lowest_plasmon_eV": 2.88, "interband_onset_eV": null, "width_of_clear_window_above_plasmon_eV": 0.0, "reflectance_percent": {"450 nm": 26, "550 nm": 64, "633 nm": 80, "650 nm": 82}, "permittivity_at_633_nm": {"ε1": -6.3, "ε2": 2.1}, "interband_ε2": {"0.5 eV": 4.7, "0.75 eV": 2.4, "1 eV": 2.2, "1.25 eV": 2.0, "1.5 eV": 1.8, "2 eV": 1.5, "3 eV": 1.4, "5 eV": 5.1}, "plasmonic_quality_−ε1/ε2_at_633_nm": 3.0, "colour_CIELAB": {"L*": 84, "a*": 2, "b*": 41, "C*": 41}, "sunlight_absorbed_by_an_opaque_piece_percent": 27, "daylight_through_a_10_nm_film_percent": 77, "absorption_of_a_small_sphere_in_water_um2_per_um3": {"400 to 700 nm": 58, "700 to 1350 nm": 3.3}, "mean_interband_ε2_from_800_to_2500_nm": 2.3}, "ground_state": {"method": "r²SCAN", "program": "our DFT code", "energy_above_hull_meV_per_atom": 7, "magnetic_order_without_4f_moments": "none"}, "notes_on_the_results": {"notes": ["With the transitions between bands, the lowest plasmon lies at 2.88 eV, where the mean ε₁ rises through zero and ε₂, with the free electrons' part, is 1.8.", "Up to 8 eV, the mean ε₂ of the transitions between bands has a local peak of 8.9 at 6.9 eV. It is already over 1 at 0.3 eV, the lowest energy that is looked at, so no onset is given. It is over 1 at the plasmon, so no clear window, in which it would stay under 1, opens there.", "Between 0.5 and 5 eV, a small sphere of it in water absorbs with its most prominent peak at 2.23 eV, where its cross-section for each volume is 126 μm² per μm³ and ε is −3.4 + 1.9i. The sphere's plasmon needs ε₁ near −3.5 and a small ε₂.", "The remaining notes are on the crystal's structure and ground state.", "The crystal lies 7 meV per atom above another structure of this formula, one from OQMD in space group P6_3/mmc."]}, "run_times": {"this_property": ["Our DFT code, r²SCAN single point with independent-particle optics (2 atoms, 11×11×11 k-mesh, 19 empty bands): 24 s on 4 vCPUs (AMD EPYC)."]}}